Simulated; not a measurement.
{"material": "amorphous SiO₂/largely crystalline HfO₂ with an oxide layer of 75% Ho and 25% Ce", "family": "dipole layers between amorphous silica and largely crystalline hafnia", "design": {"dopant": "Ho", "codopant": "Ce", "share": 25}, "added_cations_1e14_per_cm2": {"Ce": 1.81, "Ho": 5.44}, "method": "Learned potentials made this structure. NEP89 quenched the two films, and PET-MAD relaxed them, and then, with every mass set to 25 u, melted the middle of the stack at 5000 K, held it at 3200 K for 4.5 ps, cooled it to 1400 K in 9 ps and then to 100 K, and relaxed it. r²SCAN in our DFT code at 500 eV (PAW, Γ point, dipole correction) then relaxed it for up to 12 steps, towards 0.12 eV/Å. Atoms tagged 0 stayed where the potentials put them, and those tagged 2 moved as one body. The undoped stacks' and crystalline oxides' values were calculated beforehand in our DFT code, with the same PAW files. A threshold shift is the vacuum step of a blank, which is the same stack with a layer of HfO₂, less this stack's. The learned potential is poor for open 4f shells, so it melted Y in place of Ho, and only the DFT relaxation tells the two apart. There Ho is trivalent, with its 4f electrons held in the core, so their levels are left out of the gap.", "check_against_measurements": "This method missed its check: for six elements, differences between mean shifts were 0.32 V off, where 0.25 was allowed and predicting no change gives 0.44. That supports a large change's direction, and not its size. The other quantities are unchecked. No measured shift was compared for Ce. No measured shift was compared for Ho.", "limits": "There is no silicon channel, gate metal or fixed charge, and the layer was put at the interface by hand. The potentials have no explicit long-range electrostatics. PET-MAD's energies favour large dipoles more than r²SCAN's do, so it probably exaggerates differences between layers. The slab's free faces can set its gap. The melt's height is fixed by an assumed volume for each oxide, which the added thickness mostly repeats.", "note": "This is one small glass. Its step scatters from glass to glass by 0.6 to 1.2 V, depending on the layer, so only the mean of many is a prediction. A state's shares are as our DFT code divides it among the atoms, and another division would give other shares.", "caution": "Some of these results are doubtful; see the notes after them.", "zero_of_the_shifts": "The blank only adds HfO₂ to HfO₂, which should shift nothing, yet its vacuum step lies 0.26 ± 0.05 V from that of the stack with no layer, for an unknown cause. So the zero of these shifts is unsure by about that much, and those from the blank were mostly more negative than the measured ones.", "threshold_shift_of_all_cells_V": {"mean": -0.411, "standard_error": 0.067, "cells": 126, "mean_from_the_stack_with_no_layer": -0.133}, "r2SCAN": {"vacuum_step_hafnia_less_silica_eV": -0.976, "slab_gap_eV": 1.741, "highest_filled_state_shares": {"O": 0.95, "Si": 0.0, "Hf": 0.05, "Ho": 0.0, "Ce": 0.0}, "lowest_empty_state_shares": {"O": 0.04, "Si": 0.0, "Hf": 0.0, "Ho": 0.0, "Ce": 0.96}, "threshold_shift_V": -1.41, "largest_force_left_eV_per_angstrom": 0.102, "dopants": {"Ce": {"effective_coordination_number": 4.89, "oxygen_bond_angstrom": 2.241, "share_of_its_oxygens_on_Si": 0.22, "share_of_its_oxygens_on_Hf": 0.67}, "Ho": {"effective_coordination_number": 5.76, "oxygen_bond_angstrom": 2.262, "share_of_its_oxygens_on_Si": 0.47, "share_of_its_oxygens_on_Hf": 0.53}}, "Si_O_Si_bridges": 42, "oxygens_on_one_Si": 13, "O_O_bonds": 0}, "structure_from_the_learned_potentials": {"cell_angstrom": [10.5, 10.5, 29.0], "elements": "O Si Si Si O O O Si O O O Si Si O Si O Si Si Si O Si O O Si O O O Si Si O O O O O Si O O Si O O Si O O O O Si O O Si O O O O Si O Si O O O Si Si O O Si O O O O O O O O Hf O O Hf O O O O Hf O O Hf Hf O Hf O O O Hf O Hf O O O O O Hf O Hf O O O Hf O O Hf O O Hf Hf O O Hf O O O O Hf Hf O O O O Hf O Hf O O Hf O O O Hf O O O Hf O Hf O O Hf Ho O Ce Ho O O Ho Ho O O O O O Ho Ce O O O O Ho O", "tags": "111000111110010001101110010110011100010110000011001010110000011100100001212122111212211222111112212121112212111121222211221111222212112222221121111111111111111111111", "positions_angstrom": [[3.375, 5.087, 12.27], [4.476, 4.143, 11.521], [6.601, 7.107, 9.253], [1.159, 3.825, 6.066], [6.919, 7.622, 6.082], [6.469, 1.469, 6.303], [10.38, 4.209, 10.02], [9.566, 3.507, 11.233], [0.65, 8.131, 14.216], [7.88, 0.099, 11.175], [3.285, 1.16, 10.96], [8.874, 3.632, 6.391], [10.361, 4.846, 8.567], [7.392, 6.799, 17.517], [3.841, 4.795, 5.87], [1.033, 4.197, 7.653], [7.846, 0.888, 6.98], [7.514, 1.293, 10.082], [4.877, 1.211, 11.634], [4.77, 3.497, 5.471], [7.323, 5.567, 11.531], [10.426, 0.365, 10.784], [9.04, 8.646, 12.088], [8.081, 8.376, 6.965], [1.217, 0.791, 8.303], [8.674, 4.714, 11.954], [1.856, 8.238, 7.483], [5.904, 0.658, 14.59], [0.775, 10.261, 9.531], [8.982, 2.022, 6.685], [10.392, 9.069, 8.935], [0.966, 5.474, 13.516], [4.795, 9.925, 11.137], [5.843, 7.745, 10.486], [2.26, 1.358, 7.2], [3.602, 4.779, 7.469], [3.718, 9.927, 8.693], [9.354, 10.201, 11.874], [2.317, 4.683, 5.277], [8.471, 2.528, 10.478], [2.54, 5.632, 13.543], [7.567, 8.204, 8.525], [1.594, 2.268, 6.051], [10.159, 4.002, 5.44], [4.715, 6.122, 5.548], [6.066, 3.047, 6.354], [5.946, 4.757, 11.684], [5.97, 1.622, 10.446], [0.318, 7.854, 7.959], [0.245, 6.421, 8.732], [1.978, 9.521, 10.372], [8.157, 9.908, 6.424], [3.964, 6.671, 17.889], [4.162, 3.597, 8.411], [0.093, 2.869, 12.256], [3.462, 10.151, 10.264], [7.372, 3.883, 5.83], [3.384, 2.216, 8.012], [7.768, 0.681, 8.566], [3.17, 9.232, 7.317], [5.41, 7.195, 6.558], [4.056, 3.986, 9.966], [7.355, 6.75, 12.638], [2.182, 8.602, 14.226], [5.585, 6.609, 8.073], [2.811, 0.039, 6.424], [4.553, 2.735, 12.32], [9.612, 7.793, 6.838], [8.996, 4.578, 7.714], [4.389, 8.449, 6.626], [5.712, 3.369, 7.926], [5.521, 7.768, 15.42], [4.117, 0.025, 23.294], [4.338, 4.247, 19.2], [5.59, 0.026, 21.909], [3.653, 10.236, 19.696], [2.825, 8.782, 23.666], [8.11, 7.024, 21.715], [9.947, 7.386, 18.527], [7.264, 8.67, 20.04], [4.428, 3.215, 15.306], [8.113, 3.525, 21.716], [1.609, 9.218, 20.009], [4.118, 3.525, 23.297], [6.702, 5.278, 22.2], [0.02, 10.101, 17.267], [7.188, 8.428, 16.278], [5.585, 7.026, 21.907], [0.018, 1.775, 23.717], [0.018, 8.776, 23.719], [5.329, 2.465, 18.708], [9.303, 5.27, 19.922], [0.593, 0.154, 19.097], [1.251, 1.821, 20.059], [1.802, 5.269, 20.056], [2.864, 0.026, 21.708], [5.265, 8.774, 23.722], [2.503, 0.265, 18.059], [9.37, 3.525, 23.297], [9.213, 0.986, 19.26], [1.451, 5.28, 22.195], [9.132, 2.604, 15.735], [3.103, 4.894, 14.917], [3.073, 7.181, 13.959], [1.455, 1.777, 22.194], [0.334, 7.028, 21.904], [2.456, 8.917, 15.835], [6.705, 1.775, 22.202], [9.524, 4.414, 17.58], [5.442, 0.302, 18.676], [4.172, 6.513, 15.979], [0.383, 5.564, 18.609], [5.59, 3.526, 21.91], [1.078, 6.075, 16.712], [1.454, 8.778, 22.192], [0.339, 0.027, 21.903], [0.016, 5.277, 23.72], [5.263, 5.277, 23.723], [7.752, 9.943, 17.431], [2.544, 3.383, 19.534], [9.367, 7.026, 23.296], [8.116, 0.019, 21.716], [6.399, 5.785, 19.982], [4.064, 2.345, 17.02], [3.861, 1.802, 19.947], [7.394, 0.006, 19.314], [2.862, 3.528, 21.713], [9.372, 0.023, 23.296], [8.076, 5.278, 23.67], [8.078, 1.778, 23.671], [2.816, 0.533, 16.052], [2.822, 5.282, 23.666], [7.174, 10.157, 14.783], [6.833, 1.876, 20.109], [6.703, 8.776, 22.2], [2.858, 7.035, 21.71], [0.337, 3.528, 21.904], [2.826, 1.778, 23.665], [4.114, 7.028, 23.295], [5.266, 1.775, 23.722], [4.45, 6.467, 19.78], [4.447, 8.433, 19.883], [8.076, 8.775, 23.673], [8.113, 6.871, 19.47], [7.627, 4.642, 16.406], [9.776, 0.409, 13.254], [0.392, 4.152, 15.737], [0.268, 8.082, 16.512], [7.028, 3.284, 17.976], [0.949, 1.05, 15.276], [6.606, 8.828, 12.097], [9.543, 6.801, 13.464], [6.142, 2.243, 14.932], [1.454, 3.738, 17.894], [2.511, 9.905, 13.39], [2.978, 2.119, 14.541], [8.848, 8.056, 15.345], [1.423, 1.315, 13.014], [9.325, 0.614, 15.571], [9.235, 5.245, 15.022], [7.522, 5.929, 9.944], [4.668, 0.111, 15.459], [5.427, 4.95, 15.91], [8.64, 3.169, 19.483], [5.645, 0.546, 12.973]]}, "structure_after_r2SCAN": {"cell_angstrom": [10.5, 10.5, 29.0], "elements": "O Si Si Si O O O Si O O O Si Si O Si O Si Si Si O Si O O Si O O O Si Si O O O O O Si O O Si O O Si O O O O Si O O Si O O O O Si O Si O O O Si Si O O Si O O O O O O O O Hf O O Hf O O O O Hf O O Hf Hf O Hf O O O Hf O Hf O O O O O Hf O Hf O O O Hf O O Hf O O Hf Hf O O Hf O O O O Hf Hf O O O O Hf O Hf O O Hf O O O Hf O O O Hf O Hf O O Hf Ho O Ce Ho O O Ho Ho O O O O O Ho Ce O O O O Ho O", "tags": "111000111110010001101110010110011100010110000011001010110000011100100001212122111212211222111112212121112212111121222211221111222212112222221121111111111111111111111", "positions_angstrom": [[3.407, 5.199, 12.103], [4.496, 4.2, 11.455], [6.591, 7.129, 9.247], [1.159, 3.825, 6.066], [6.919, 7.622, 6.082], [6.469, 1.469, 6.303], [10.395, 4.171, 10.003], [9.517, 3.527, 11.203], [0.61, 8.149, 13.982], [7.807, 0.133, 11.167], [3.263, 1.21, 10.927], [8.874, 3.632, 6.391], [10.361, 4.846, 8.567], [7.203, 6.696, 17.118], [3.841, 4.795, 5.87], [1.033, 4.197, 7.653], [7.846, 0.888, 6.98], [7.469, 1.317, 10.059], [4.844, 1.256, 11.578], [4.77, 3.497, 5.471], [7.318, 5.613, 11.463], [10.365, 0.405, 10.71], [8.983, 8.605, 11.888], [8.081, 8.376, 6.965], [1.217, 0.791, 8.303], [8.662, 4.764, 11.883], [1.856, 8.238, 7.483], [5.877, 0.614, 14.477], [0.755, 10.276, 9.507], [8.982, 2.022, 6.685], [10.392, 9.069, 8.935], [0.913, 5.538, 13.155], [4.767, 9.93, 11.099], [5.843, 7.735, 10.5], [2.26, 1.358, 7.2], [3.602, 4.779, 7.469], [3.718, 9.927, 8.693], [9.291, 10.16, 11.756], [2.317, 4.683, 5.277], [8.417, 2.561, 10.448], [2.463, 5.681, 13.315], [7.567, 8.204, 8.525], [1.594, 2.268, 6.051], [10.159, 4.002, 5.44], [4.715, 6.122, 5.548], [6.066, 3.047, 6.354], [5.969, 4.77, 11.598], [5.917, 1.662, 10.376], [0.318, 7.854, 7.959], [0.245, 6.421, 8.732], [1.95, 9.574, 10.391], [8.157, 9.908, 6.424], [4.077, 6.702, 17.399], [4.162, 3.597, 8.411], [-0.02, 2.883, 12.28], [3.442, 10.18, 10.253], [7.372, 3.883, 5.83], [3.384, 2.216, 8.012], [7.768, 0.681, 8.566], [3.17, 9.232, 7.317], [5.41, 7.195, 6.558], [4.029, 3.973, 9.944], [7.334, 6.769, 12.584], [2.127, 8.616, 14.089], [5.585, 6.609, 8.073], [2.811, 0.039, 6.424], [4.582, 2.815, 12.309], [9.612, 7.793, 6.838], [8.996, 4.578, 7.714], [4.389, 8.449, 6.626], [5.712, 3.369, 7.926], [5.57, 7.778, 14.817], [3.835, 0.039, 22.897], [4.093, 4.281, 18.772], [5.308, 0.04, 21.512], [3.429, 10.273, 19.328], [2.543, 8.796, 23.269], [7.828, 7.038, 21.318], [9.701, 7.381, 18.166], [6.987, 8.671, 19.64], [4.377, 3.186, 14.835], [7.831, 3.539, 21.319], [1.33, 9.234, 19.604], [3.835, 3.539, 22.9], [6.42, 5.292, 21.803], [-0.156, 10.093, 16.885], [7.134, 8.328, 15.938], [5.303, 7.04, 21.51], [-0.264, 1.789, 23.32], [-0.264, 8.79, 23.322], [5.111, 2.497, 18.318], [9.011, 5.279, 19.569], [0.372, 0.2, 18.725], [0.996, 1.862, 19.679], [1.523, 5.249, 19.661], [2.582, 0.04, 21.311], [4.983, 8.788, 23.325], [2.28, 0.359, 17.721], [9.087, 3.539, 22.9], [8.968, 1.002, 18.812], [1.169, 5.294, 21.798], [8.931, 2.635, 15.386], [2.995, 4.888, 14.665], [3.023, 7.217, 13.758], [1.173, 1.791, 21.796], [0.051, 7.043, 21.507], [2.336, 8.93, 15.688], [6.423, 1.789, 21.805], [9.351, 4.273, 17.295], [5.208, 0.328, 18.296], [4.298, 6.482, 15.512], [0.092, 5.538, 18.255], [5.307, 3.54, 21.513], [0.886, 6.035, 16.435], [1.172, 8.792, 21.795], [0.056, 0.041, 21.506], [-0.266, 5.291, 23.322], [4.981, 5.291, 23.326], [7.553, 9.893, 17.08], [2.326, 3.397, 19.165], [9.085, 7.04, 22.899], [7.833, 0.033, 21.319], [6.16, 5.789, 19.601], [3.918, 2.376, 16.578], [3.658, 1.845, 19.585], [7.145, 0.005, 18.933], [2.58, 3.542, 21.316], [9.09, 0.037, 22.899], [7.794, 5.292, 23.273], [7.796, 1.792, 23.274], [2.732, 0.579, 15.731], [2.54, 5.296, 23.269], [7.147, 10.093, 14.476], [6.595, 1.885, 19.722], [6.421, 8.79, 21.803], [2.576, 7.049, 21.313], [0.055, 3.542, 21.507], [2.544, 1.793, 23.268], [3.832, 7.042, 22.898], [4.984, 1.789, 23.325], [4.271, 6.479, 19.339], [4.169, 8.446, 19.473], [7.794, 8.789, 23.276], [7.865, 6.87, 19.089], [7.563, 4.418, 15.954], [9.777, 0.3, 13.143], [0.336, 4.033, 15.447], [0.194, 8.051, 16.251], [6.813, 3.334, 17.65], [0.83, 1.324, 15.09], [6.541, 8.825, 12.152], [9.531, 6.798, 13.26], [6.15, 2.181, 14.842], [1.29, 3.677, 17.475], [2.483, 9.977, 13.36], [2.93, 2.051, 14.153], [8.831, 8.026, 15.076], [1.318, 1.292, 12.818], [9.187, 0.64, 15.351], [9.234, 5.223, 14.764], [7.536, 5.949, 9.883], [4.632, 0.054, 15.307], [5.468, 4.898, 15.298], [8.389, 3.169, 19.135], [5.579, 0.596, 12.882]]}, "notes_on_the_results": {"known_limit": "Where our DFT code holds a lanthanide's 4f shell in the core, it uses pslibrary's PAW files with an added f projector. That projector was set by agreement with VASP, so a repeat in VASP isn't wholly independent. "}, "run_times": ["melt and quench of 2 cells with the learned potential PET-MAD, 64 runs (165 atoms): 2,097 to 5,542 s each on 4 vCPUs (AMD EPYC, Intel Xeon).", "r²SCAN relaxation in our DFT code, 128 runs (165 atoms): 341 to 6,477 s each on 16 vCPUs (AMD EPYC, Intel Xeon).", "HSE06 single point in our DFT code, 4 runs (165 atoms): 601 to 777 s each on 16 vCPUs (AMD EPYC)."]}